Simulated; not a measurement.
{"formula": "BaZnAsF", "space_group": "P4/nmm", "property": "point defect", "of": {"defect": "Zn on Ba's site"}, "method": {"name": "r²SCAN supercell at one k-point, searched from several starting structures in PBEsol, corrected for its size, and set against HSE06's band edges", "program": "VASP 6.6.1, with our DFT code for the band edges and the permittivity, and pydefect 0.10.1 for the correction"}, "notes": ["Charges from +2 to −2 were calculated, in a supercell of 48 atoms whose images lie 9.5 Å apart. There, at one mean-value k-point, away from Γ, VASP relaxed 17 defect structures with PBEsol, and then, with r²SCAN, the best at each charge that the defect held. A relaxation stops, often at its first step in the second functional, once it is predicted to gain under 4 meV more in the first or 8 meV in the second, and that gain is counted. One that runs out of steps may have up to 50 meV left. The size correction (after Kumagai and Oba) uses a static permittivity of 13.5 to 17.8 by axis.", "F₂ is taken as no richer than at 1000 K and 1 bar, and all else is at 0 K."], "caution": "Some of these results are doubtful; see the notes after them.", "values": {"host_band_gap_eV": 1.01, "stable_charges": [0, -1, -2], "transition_levels": [{"charges": "0/-1", "above_valence_band_eV": 0.83, "below_conduction_band_eV": 0.17}, {"charges": "-1/-2", "above_valence_band_eV": 0.93, "below_conduction_band_eV": 0.07}], "formation_energy_with_fermi_level_at_valence_band_top_eV": {"0": 2.44, "-1": 3.27, "-2": 4.21}, "formation_energy_with_fermi_level_in_mid_gap_eV": 2.44, "growth_for_these_energies": {"favours_the_defect": "most", "chemical_potentials_from_elements_at_0_K_eV": {"Zn": 0.0, "Ba": -3.3}, "in_equilibrium_with": ["solid BaF₂ from the Materials Project", "solid Zn₃As₂ from the Materials Project"]}, "opposite_growth": {"chemical_potentials_from_elements_at_0_K_eV": {"Zn": -0.6, "Ba": -2.03}, "in_equilibrium_with": ["solid BaF₂ from the Materials Project", "solid Ba₂ZnAs₂ from the Materials Project"], "adds_to_formation_energy_eV": 1.87}, "unpaired_electrons": {"0": 0, "-1": 1, "-2": 0}, "capture_of_a_carrier": {"charge_before": -1, "captures": "hole", "zero_phonon_line_eV": 0.83, "relaxation_energy_eV": 0.37, "mean_phonon_energy_meV": 16, "huang_rhys_factor": 23.1, "classical_barrier_to_nonradiative_capture_eV": 0.15, "emission_peak_if_radiative_eV": 0.47, "emission_width_at_300_K_eV": 0.33}}, "structure": {"origin_choice": 2, "cell": {"a": 4.234, "c": 9.566}, "sites": [["Ba", "2c", 0.25, 0.25, 0.3366], ["Zn", "2a", 0.75, 0.25, 0], ["As", "2c", 0.25, 0.25, 0.8455], ["F", "2b", 0.75, 0.25, 0.5]], "relaxed_in": "r²SCAN", "starting_structure": "a calculated one from the Materials Project"}, "ground_state": {"method": "r²SCAN", "program": "our DFT code", "energy_above_hull_meV_per_atom": 0, "magnetic_order": "none"}, "notes_on_the_results": {"notes": ["Aligned by the mean electrostatic potential, HSE06's valence-band top lies 0.23 eV below r²SCAN's, and its conduction-band bottom 0.19 eV above r²SCAN's, whose gap is 0.59 eV with the supercell's settings. Unless it is said below, a deep level stays put while those edges move, so its depth changes by that edge's shift.", "At a charge of 0, it has 4 Zn at 2.74 to 2.83 Å and 5 As at 2.82 to 3.06 Å, where Ba had 4 F at 2.63 Å and 4 As at 3.46 Å (of which 4 F are now 4.01 to 4.14 Å away), and lies 1.6 Å off the site. At a charge of −1, with one unpaired electron and 44% of the atoms' spin on one Zn, it has 4 Zn at 2.96 Å and 5 As at 2.99 to 3.48 Å, where Ba had 4 F at 2.63 Å and 4 As at 3.46 Å (of which 4 F are now 3.69 to 3.75 Å away), and lies 1.2 Å off the site. At a charge of −2, it has 4 F at 3.16 to 3.21 Å, 5 As at 3.30 to 4.21 Å and 4 Zn at 3.44 Å, where Ba had 4 F at 2.63 Å and 4 As at 3.46 Å, and lies 0.4 Å off the site.", "At a charge of −1 the defect can capture a hole from the valence-band top, which frees 0.83 eV. The atoms then move, by 4.5 amu^½ Å in mass-weighted distance, and give 0.37 eV to phonons, so the emission peaks at 0.47 eV. Of that relaxation, 0.13 eV is the correction for the cell's size, mostly for the ions' polarisation beyond it. The motion and its forces are only those within the cell. By the forces that set off that motion, the phonons' mean energy is 16 meV, and so the Huang–Rhys factor is 23. That makes the band 0.18 eV wide at half its height in the cold, and 0.33 eV at 300 K. The two states' parabolas cross 0.15 eV up, which is the classical barrier to capture without light. Any error in HSE06's gap passes into these energies. Stiff modes rule the phonons' mean energy, so the Huang–Rhys factor is a lower bound. In our tests in GaN, this method's emission peaks were 0.15 to 0.9 eV too low.", "That near the conduction-band bottom, and at so high a charge, (−1/−2) may not lie in the gap at all, given the error of the correction for the cell's size.", "The level (0/−1) lies inside r²SCAN's own conduction band, and would leave the gap if it moved with that edge to HSE06's. The level (−1/−2) lies inside r²SCAN's own conduction band, and would leave the gap if it moved with that edge to HSE06's. The charge −1 is stable by only 0.05 eV, which is within this method's error, so it may not be stable at all. An electron that might trap itself beside it wasn't sought. Only the nearest neighbours are listed, so longer bonds may be left out.", "The remaining notes are on the crystal's structure and ground state.", "At its size, the gap in r²SCAN is typically 20 to 40% too narrow, by our tests, and can be under half the real one."], "on_the_method": {"known_error": "This sort of defect wasn't checked systematically, but donors' levels deeper than 0.1 eV were 0.4 eV from measured ones on average, and anion vacancies' 0.6 eV; formation energies were 0.5 eV off for Schottky and Frenkel pairs, nearly all in halides, and a like calculation of neutral oxygen vacancies was 0.8 eV off."}}, "run_times": {"this_property": ["Our DFT code, r²SCAN single point (8 atoms, 64 k-points): 8 s on 4 vCPUs (AMD EPYC).", "Our DFT code, HSE06 single point (8 atoms, 147 k-points): 38 s on 16 vCPUs (AMD EPYC).", "Our DFT code, r²SCAN single point with band energies (8 atoms, 147 k-points, bands at 4 k-points): 7 s on 4 vCPUs (AMD EPYC).", "Our DFT code, r²SCAN DFPT Γ-point phonons, permittivity and Born charges with their ground state (8 atoms, 256 k-points, further k-points of its own for the field's response): 78 s on 16 vCPUs (AMD EPYC).", "pydefect, finite-size charge corrections, 18 runs: 2 to 3 s each on 4 vCPUs, summing to 38 s.", "Its runs, timed or not, include those on the perfect crystal, and any on an element, but not those behind its hull of competing phases."]}}